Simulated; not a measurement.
{"formula": "Cr5Rh", "space_group": "Cmmm", "property": "relaxed structure and formation energy", "method": {"name": "r²SCAN", "program": "dft", "known_error": "On magnetic metals in our tests, it missed measured formation enthalpies by 0.08 eV per atom and volumes by 2% on average. Its competing phases and elements may have used any of our builds. Put on one zero, their energies agreed within 0.13 meV per atom in nine of ten, but about one magnetic run in fifty ended in another state."}, "notes": ["A learned potential took the relaxation's first steps, and DFT finished it. No distortion of lower symmetry was looked for, except any that an order of spins or orbitals brings, so the crystal may be unstable against one.", "The hull is built from a list of measured and predicted phases of these elements, in the same method. Most of those were relaxed by a learned potential and then loosely by DFT, which in a few left the potential's cell as it was.", "In our tests the cohesive energies of 22 transition metals missed by 0.4 eV per atom on average, and a compound carries its elements' errors in proportion.", "The states at the Fermi level are averaged over about 0.1 eV.", "A label such as Cr1 counts that element's sites, in the structure's order.", "The formation energy is relative to antiferromagnetic bcc Cr and fcc Rh.", "Our list of phases has no other structure of this formula, so none was compared.", "r²SCAN puts the magnetic metals Cr, Fe and Co too low in energy beside many of their compounds, so one that has been made can seem unstable, most of all where that element is among its competing phases. In our tests, the formation energies of CoSb, Co₂P, Zr₂Co, HfCo₂, FeGe, FeSi and Cr₃Si lay about 0.1 to 0.2 eV per atom above measured ones, but those of Pt's alloys with Cr or Fe (CrPt₃, FePt, FePt₃ and Fe₃Pt) lay about as far below.", "r²SCAN can give a metal moments that are too large, or that the real one lacks, and can choose the wrong order.", "r²SCAN's large moments on Cr made several metals' volumes over 5% too large in our tests."], "values": {"formation_energy_eV_per_atom": 0.004, "energy_above_hull_meV_per_atom": 54, "cohesive_energy_eV_per_atom": 3.81, "band_gap_eV": 0.0, "states_at_fermi_level_per_eV_per_atom": 0.57, "unenhanced_sommerfeld_coefficient_mJ_per_K2_per_mol_of_atoms": 1.34, "density_g_per_cm3": 7.51, "volume_Å3_per_atom": 13.37, "magnetic_order": "ferrimagnetic", "kind_of_order_is_decided_in_this_method": true, "net_moment_μB_per_formula_unit": 3.18, "dimensions_of_bonding": 3, "is_polar": false, "nearest_neighbours_Å": {"Cr–Cr": 2.57, "Cr–Rh": 2.59}, "neighbours": {"Cr1": "10 Cr (4 at 2.57 and 6 at 3.01 Å) and 4 Rh at 2.59 Å", "Cr2": "12 Cr (6 at 2.57 to 2.59 and 6 at 2.92 to 3.01 Å) and 2 Rh at 2.62 Å", "Cr3": "12 Cr (4 at 2.57, 4 at 2.59 and 4 at 3.01 Å) and 2 Rh at 2.97 Å", "Rh": "12 Cr (4 at 2.59, 4 at 2.62 and 4 at 2.97 Å) and 2 Rh at 3.01 Å"}, "lowest_mixture_of_other_formulas": [{"formula": "Cr", "share_of_atoms": 0.667}, {"formula": "CrRh", "space_group": "P4/mmm", "share_of_atoms": 0.333, "formation_energy_eV_per_atom": -0.15, "structure_is_by_analogy": true}], "energy_above_that_mixture_meV_per_atom": 54}, "structure": {"cell": {"a": 4.223, "b": 12.635, "c": 3.006}, "sites": [["Cr", "2a", 0, 0, 0], ["Cr", "4i", 0, 0.3301, 0], ["Cr", "4j", 0, 0.1651, 0.5], ["Rh", "2c", 0.5, 0, 0.5]], "relaxed_in": "r²SCAN", "before_relaxation": {"source": "a calculated one from the Alexandria database", "space_group": "Cmmm", "cell": {"a": 4.174, "b": 12.349, "c": 2.932}, "sites": [["Cr", "2a", 0, 0, 0], ["Cr", "4i", 0, 0.3256, 0], ["Cr", "4j", 0, 0.1653, 0.5], ["Rh", "2c", 0.5, 0, 0.5]]}}, "run_times": {"relaxation_and_ground_state": ["The learned potential PET-OMat, first guess at the structure, which DFT may not use (6 atoms): 7 s on 4 vCPUs (AMD EPYC).", "r²SCAN single point (6 atoms, 120 k-points, spin-polarised): 60 s on 4 vCPUs (Intel Xeon).", "r²SCAN relaxation, 4 runs (spin-polarised): from 14 s (12 atoms, 252 k-points, 4 steps) to 50 s (12 atoms, 243 k-points, 10 steps) on 16 vCPUs (Intel Xeon), summing to 2.3 min.", "r²SCAN single point, 20 runs: from 11 s (6 atoms, 384 k-points, light settings) to 44 s (6 atoms, 1,080 k-points, spin-polarised) on 4 vCPUs (Intel Xeon), summing to 9.0 min.", "r²SCAN single point, 13 runs (12 atoms, spin-polarised): from 9 s to 32 s (both of those: 192 k-points, light settings) on 16 vCPUs, summing to 3.9 min.", "r²SCAN single point with band energies (6 atoms, 1,080 k-points, bands at 412 k-points, spin-polarised): 22 s on 16 vCPUs (Intel Xeon).", "Together these used 2.4 vCPU-hours."]}}